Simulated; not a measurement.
{"formula": "Zr4Fe4Si7", "space_group": "I4/mmm", "property": "plasma frequency and Fermi velocity", "method": {"name": "r²SCAN", "program": "The DFT code and BoltzTraP2 26.3.1", "known_error": "In our tests on 28 metals, its plasma frequencies missed the measured ones by 13% in the median and were mostly too high, most of all in the magnets Fe and FeSn, at 1.7 and 2.6 times the measured."}, "notes": ["BoltzTraP2 interpolated the bands from 1188 irreducible k-points. The sums over the Fermi surface are at 300 K, without spin–orbit coupling. The plasma frequency is Drude's, unscreened. All electrons are taken to have one mean free path λ, which isn't calculated. Correlations that make electrons heavier are left out.", "These are the figures of the magnetic order that is given, and can change much with that order.", "The remaining notes are on the crystal's structure and ground state.", "r²SCAN can give a metal moments that are too large, or that the real one lacks, and can choose the wrong order."], "structure": {"cell": {"a": 13.122, "c": 4.996}, "sites": [["Zr", "8h", 0.3632, 0.3632, 0], ["Zr", "8i", 0.1973, 0, 0], ["Fe", "16k", 0.1478, 0.6478, 0.25], ["Si", "4e", 0, 0, 0.2489], ["Si", "8h", 0.2103, 0.2103, 0], ["Si", "8i", 0.4098, 0, 0], ["Si", "8j", 0.201, 0.5, 0]], "relaxed_in": "r²SCAN", "starting_structure": "a measured one from the Crystallography Open Database"}, "values": {"plasma_frequency_eV": 1.58, "rms_fermi_velocity_1e5_m_per_s": 1.88, "resistivity_times_mean_free_path_1e-16_ohm_m2": 40.3, "lowest_plasma_frequency_eV": 1.32, "highest_plasma_frequency_eV": 2.01, "resistivity_times_mean_free_path_along_best_axis_1e-16_ohm_m2": 26.3, "resistivity_times_mean_free_path_along_worst_axis_1e-16_ohm_m2": 54.8}, "ground_state": {"method": "r²SCAN", "program": "dft", "energy_above_hull_meV_per_atom": 0, "magnetic_order": "antiferromagnetic"}, "notes_on_the_results": {"notes": ["The plasma frequency is 1.32 eV in the ab plane and 2.01 along c, with a root mean square of 1.58.", "The resistivity times λ is 54.8 × 10⁻¹⁶ Ω m² in the ab plane and 26.3 along c, with a harmonic mean of 40.3."]}, "run_times": {"this_property": ["r²SCAN single point with band energies, 25 runs (60 atoms, 108 k-points, spin-polarised): from 1.9 min (bands at 18 k-points) to 17 min (bands at 156 k-points) on 16 vCPUs, summing to 2.2 h.", "BoltzTraP2, band interpolation and Boltzmann transport, 6 runs (60 atoms): from 3 s (44 bands, 18 irreducible k-points) to 25 s (48 bands, 1,188 irreducible k-points) on 4 vCPUs, summing to 51 s.", "Together these used 35 vCPU-hours."]}}